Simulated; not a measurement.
{"formula": "Sr3MgSi2O8", "space_group": "C2/c", "property": "lattice thermal conductivity", "of": {"temperature_K": 300}, "method": {"name": "the phonons' Boltzmann equation with three-phonon, four-phonon and isotope scattering, and wave-like tunnelling between branches, on forces from r²SCAN", "program": "The DFT code, phono3py 4.13 and FourPhonon 1.3, with our own scripts for the force constants", "known_error": "In our test of r²SCAN near 300 K on 44 crystals that are bonded in three dimensions, it lay typically 13% above single crystals' measured values and 50% above polycrystals', and one in ten was off by a factor of 2."}, "notes": ["The crystal is taken as perfectly ordered, and any mixing of its elements on one kind of site, as in a solid solution, would usually lower the conductivity, and greatly if their masses differ widely.", "The conductivity is a mean over directions, for the perfect lattice as it is at 0 K, whether or not that survives to this temperature.", "The force constants were fitted to the forces in 70 randomly displaced supercells, with Born charges found by perturbation theory with r²SCAN.", "The strongest bonds set the cubic forces' share, which says little of a loosely held atom.", "The carriers' medians are weighted by the heat that each mode carries, and that of the free path needn't be the product of the other two. These medians follow whichever modes still carry the heat, so more scattering can raise them.", "Branches are counted from the lowest at each wavevector.", "The phonons' mesh has 210 wavevectors, and a listed mode's share of the heat is that of all its equivalent wavevectors together. The modes nearest Γ also stand for the longer waves that the mesh misses, so their shares, and those of the lowest frequencies, depend on the mesh. The four-phonon rates are sampled at random, so the lifetime and share of a mode that is scattered mostly that way can be far off.", "Tunnelling between branches is in the conductivity, and is left out of the shares of the heat and of the medians.", "An element's sites are numbered in the order in which the structure lists them.", "Wavevectors q are in the reciprocal axes of the conventional cell.", "The remaining notes are on the crystal's structure and ground state.", "The gap in r²SCAN is typically 20 to 30% too narrow, by our tests."], "structure": {"cell": {"a": 9.446, "b": 5.458, "c": 13.887, "beta": 90.84}, "sites": [["Sr", "4e", 0, 0.0552, 0.25], ["Sr", "8f", 0.1728, 0.4836, 0.5875], ["Mg", "4a", 0, 0, 0], ["Si", "8f", 0.1603, 0.4885, 0.8652], ["O", "8f", 0.0766, 0.2919, 0.4231], ["O", "8f", 0.0758, 0.233, 0.8867], ["O", "8f", 0.1712, 0.4278, 0.2549], ["O", "8f", 0.1837, 0.0308, 0.0817]], "relaxed_in": "r²SCAN", "starting_structure": "a calculated one from the Materials Project"}, "values": {"conductivity_W_per_m_K": 2.0, "conductivity_by_axis_W_per_m_K": {"a": 2.1, "b": 1.8, "c": 2.0}, "principal_conductivities_W_per_m_K": [1.8, 1.9, 2.2], "isotopically_pure_conductivity_W_per_m_K": 2.0, "conductivity_in_100_nm_grains_W_per_m_K": 1.8, "conductivity_by_axis_within_one_100_nm_grain_W_per_m_K": {"a": 1.9, "b": 1.7, "c": 1.7}, "frequency_below_which_heat_is_carried_in_100_nm_grains_cm-1": {"50%": 91, "90%": 330}, "percent_of_heat_by_the_lowest_three_branches_in_100_nm_grains": 38, "lattice_thermal_diffusivity_mm2_per_s": 0.84, "isochoric_heat_capacity_MJ_per_m3_K": 2.38, "heat_carriers": {"median_free_path_nm": 4.1, "median_speed_km_per_s": 2.5, "median_lifetime_ps": 1.8, "percent_of_heat_capacity_that_carries_half_the_heat": 1.3}, "frequency_below_which_heat_is_carried_cm-1": {"50%": 75, "90%": 275}, "percent_of_heat_by_frequency_cm-1": {"0 to 50": 36, "50 to 100": 25, "100 to 150": 8, "150 to 200": 10, "200 to 250": 9, "250 to 300": 3, "300 to 350": 2, "350 to 400": 3, "400 to 450": 1, "over 450": 4}, "percent_of_heat_by_branch": {"1": 17, "2": 19, "3": 9, "4": 4, "5": 8, "6": 2, "7 to 84": 41}, "modes_that_carry_the_most_heat": [{"branch": 5, "at": "q = (0, 0, 1/3)", "equivalent_wavevectors": 2, "frequency_cm-1": 59, "speed_km_per_s": 6.9, "lifetime_ps": 6.1, "percent_of_heat": 4.6}, {"branch": 2, "at": "q = (0, 0, 1/3)", "equivalent_wavevectors": 2, "frequency_cm-1": 28, "speed_km_per_s": 3.5, "lifetime_ps": 19, "percent_of_heat": 3.6}, {"branch": 3, "at": "q = (1/5, 0, 0)", "equivalent_wavevectors": 2, "frequency_cm-1": 43, "speed_km_per_s": 5.2, "lifetime_ps": 9.8, "percent_of_heat": 3.3}, {"branch": 2, "at": "q = (0, 1/7, 0)", "equivalent_wavevectors": 2, "frequency_cm-1": 35, "speed_km_per_s": 3.6, "lifetime_ps": 14, "percent_of_heat": 2.9}, {"branch": 1, "at": "q = (0, 0, 1/3)", "equivalent_wavevectors": 2, "frequency_cm-1": 27, "speed_km_per_s": 3.3, "lifetime_ps": 16, "percent_of_heat": 2.8}, {"branch": 2, "at": "q = (1/5, 0, 0)", "equivalent_wavevectors": 2, "frequency_cm-1": 28, "speed_km_per_s": 3.7, "lifetime_ps": 15, "percent_of_heat": 2.6}, {"branch": 1, "at": "q = (0, 1/7, 0)", "equivalent_wavevectors": 2, "frequency_cm-1": 30, "speed_km_per_s": 3.2, "lifetime_ps": 15, "percent_of_heat": 2.5}, {"branch": 2, "at": "q = (0, 1/7, 1/3)", "equivalent_wavevectors": 4, "frequency_cm-1": 50, "speed_km_per_s": 3.7, "lifetime_ps": 7.0, "percent_of_heat": 2.5}], "heat_capacity_weighted_anharmonic_linewidth_percent_of_frequency": 3.6, "cubic_forces_at_classical_thermal_displacements_percent_of_harmonic": 14, "four_phonon_percent_of_heat_carrying_phonons_scattering": 15, "tunnelling_percent_of_conductivity": 30}, "ground_state": {"method": "r²SCAN", "program": "dft", "energy_above_hull_meV_per_atom": 0, "magnetic_order": "none"}, "notes_on_the_results": {"notes": ["The direction of the lowest principal value lies along b.", "The conductivity would be 15% higher without four-phonon scattering, and unchanged in the relaxation-time approximation.", "Our own correction for the longest sound waves, which phono3py's mesh samples poorly, gives 11% of the conductivity.", "The grains' walls are taken to scatter every phonon. The conductivity in grains includes 0.59 W/(m K) of tunnelling, which was calculated again with the walls' scattering added to the modes' widths. The values by axis within one grain include tunnelling.", "Tunnelling isn't calculated again for the mean values without four-phonon scattering and with one isotope of each element, but is held at 0.59 W/(m K).", "By the fitted force constants, the lowest optical mode at Γ is 62 cm⁻¹, with 59% of its kinetic energy on Sr (50% on Sr2) and 35% on O (11% on O4); and the lowest mode of the waves that double the cell, at the zone-boundary point q = (1, 0, 0), is 34 cm⁻¹, with 81% of its kinetic energy on Sr (62% on Sr1 and 18% on Sr2) and 17% on O (12% on O3). Under 40 cm⁻¹ the fit can be off by tens of cm⁻¹, and can hide a weak instability. A mode can be low because its atoms are heavy, so these shares needn't show which atom is held most loosely.", "A separate calculation of its harmonic spectrum, by frozen waves, found no imaginary mode at its own wavevectors."]}, "run_times": {"this_property": ["Drawing of randomly displaced supercells: 3 s on 4 vCPUs (Intel Xeon).", "r²SCAN single point, 74 runs: from 7 s (84 atoms, 4 k-points) to 41 s (140 atoms, 2×2×2 k-mesh) on 16 vCPUs, summing to 18 min.", "r²SCAN DFPT permittivity and Born charges with their ground state (28 atoms, 32 k-points, further k-points of its own for the field's response): 25 s on 16 vCPUs (AMD EPYC).", "phono3py and FourPhonon, phonon Boltzmann transport with three-phonon scattering and randomly sampled four-phonon processes, after a fit of force constants to given forces (28 atoms, 210 three-phonon q-points): 10 min on 16 vCPUs (AMD EPYC).", "Together these used 7.5 vCPU-hours."]}}